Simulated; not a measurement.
{"step": "MoOBr2* → MoOBr* + Br*", "face": "Mo₅Si₃(110)", "about": "Part of a network of reactions for the thermal atomic layer deposition of Mo5Si3 on itself. The slab was cut from the crystal at rev-vdW-DF2's lattice (a = 9.661, c = 4.905 Å), and is 6.8 Å thick, with its lowest 39% of atoms held and Si outermost. In rev-vdW-DF2 it had the lowest surface energy of 18 endings of 3 low-index faces that aren't polar, each in its smallest cell, at chemical potentials midway between those of the film's equilibria with its two neighbouring solids. In rev-vdW-DF2's tests of this slab with Cl, CO and an adatom, a finer k-mesh than the energies' moved an energy of adsorption by up to 0.01 eV (0.7%), a wider cell (where the site was the same) by 0.010 eV (0.5%), and more held layers by 0.11 eV (5.8%), where the percentages are of those energies' mean size.", "method": "Plane-wave PAW DFT in our DFT code. rev-vdW-DF2 made the structures and vibrations, from starts that learned potentials proposed, and r²SCAN+rVV10, optB88-vdW and RPBE are single points on those structures. optB88-vdW is close kin to rev-vdW-DF2, so their agreement shows little, and RPBE has no dispersion, so it binds large fragments too weakly. A star marks what is adsorbed. Each fragment is alone in its cell on a clean face, where a film that grows is crowded and rough. Energies are electronic, with no zero-point energy unless they say so. The slab is Mo30Si24, with its lowest 21 atoms held, in a cell of 1.01 nm² by 22.5 Å, with a dipole correction. Its k-mesh is 2×2 shifted for structures and 3×3 for energies, which are extrapolated from a Gaussian smearing of 0.2 eV. Each energy had a search for lower electronic states. rev-vdW-DF2's also tested for a magnet, and the other methods have spin only where it found one. Wavenumbers are with the slab held still, so by the reduced mass the stretch of a bond to one of its atoms is too low, by up to about half where that atom is much the lighter. Reactants and products are each at their lowest found, and apart, from runs that aren't among those timed here. Atoms count as bonded within 1.22 times the sum of their covalent radii plus 0.1 Å, and hollows of different stacking aren't told apart.", "search": "The learned potential PET-MAD began 18 scans and 40 guesses with the bonds half made, and refined the lowest, which it also tried at 24 other places. Another learned potential climbed from 32 copies of the lowest tops. DFT tried 4 of the lowest paths, and a lower one may exist. Moves between sites and conformers are taken to be faster than the step. One calculator jumped between all these structures, which is the likely cause of any warning on its trajectory's energy.", "known_errors": ["Against 15 barriers of small molecules on Ru, Rh, Ir and NiAl, derived from measurements (three are those of functionals that match molecular beams, one of them RPBE), the mean absolute error was 0.41 eV (46% of the mean size) in rev-vdW-DF2, 0.50 (55%) in r²SCAN+rVV10, 0.35 (39%) in optB88-vdW and 0.16 (18%) in RPBE. On average rev-vdW-DF2 put the 7 from the gas 0.56 eV (77%) too low, the 5 splittings on the surface 0.29 eV (31%) too low and the 3 recombinations 0.28 eV (22%) too high. In rev-vdW-DF2, 29 differences between them of over 0.2 eV (0.87 on average) were 58% off, and 86% had the right sign. So rev-vdW-DF2 missed our pass mark (0.2 eV and 25%, with differences under 50% off and 85% right in sign). RPBE met it. Trends between faces are barely tested. No measured case had a halogen, a precursor or a large ligand, or was on Mo or a silicide.", "In all 26 whole reactions that were checked against tabulated enthalpies (of metal halides, carbonyls and RuO₄), all four methods put the way from the gaseous precursor to the film too far uphill, by a mean 1.6 to 1.9 eV a molecule (47% to 57% of the mean size). Their spread doesn't show this error, and how it's shared among the steps is unknown.", "A random 162 steps were searched again on PET-MAD alone, about three times as hard and from another seed. In rev-vdW-DF2 its top was over 0.1 eV lower (about 14% of a typical barrier) in 24, and that much higher in 11. Only 10 of the lower ones were converged saddles that lead to the products, and those were at most 0.5 eV lower.", "As a test of the program alone, VASP made r²SCAN+rVV10 single points on the same structures for 1099 steps of smaller fragments without spin. Its barriers differed from our DFT code's by a mean 0.004 eV (0.6% of their mean size), and by at most 0.03."], "outcome": "The top is a saddle that was converged on DFT's forces, with a negative curvature along its mode. DFT relaxations from its two sides gave the structures before and after it. Those could stop at 0.05 eV/Å, so either may be a shelf and no true minimum.", "top_above_the_reactants_eV": {"rev-vdW-DF2": 0.99, "r²SCAN+rVV10": 1.11, "optB88-vdW": 0.93, "RPBE": 0.74, "range": "0.37 eV, 39% of their mean size (0.18 eV without RPBE)"}, "reaction_energy_eV": {"rev-vdW-DF2": -0.12, "r²SCAN+rVV10": -0.07, "optB88-vdW": -0.16, "RPBE": -0.16, "range": "0.09 eV, 71% of their mean size (0.09 eV without RPBE)", "signs": "agree"}, "rates": {"about": "By transition-state theory, at kT/h over the highest in free energy of the top and the two sides, with no tunnelling, diffusion or count of equivalent paths. Where two fragments meet, a constant is per site, and is to be multiplied by both coverages. The adsorbate's atoms vibrate harmonically on a rigid slab, with imaginary modes and those under 50 cm⁻¹ raised to that, which understates the entropy of what is loosely bound.", "°C": [200, 300, 400], "forward": {"rev-vdW-DF2_zero_point_change_to_the_top_eV": -0.03, "rev-vdW-DF2_prefactor_over_the_top_at_300_°C_per_s": "2.2e+13", "log10_rate_constant_per_s": {"rev-vdW-DF2": [3.0, 4.9, 6.1], "r²SCAN+rVV10": [1.8, 3.9, 5.3], "optB88-vdW": [3.6, 5.4, 6.6], "RPBE": [5.7, 7.1, 8.0], "range": [3.9, 3.2, 2.7], "range_without_RPBE": [1.8, 1.5, 1.3]}}, "backward": {"rev-vdW-DF2_zero_point_change_to_the_top_eV": -0.01, "rev-vdW-DF2_prefactor_over_the_top_at_300_°C_per_s": "9.3e+12", "log10_rate_constant_per_s": {"rev-vdW-DF2": [1.1, 3.2, 4.7], "r²SCAN+rVV10": [0.5, 2.7, 4.2], "optB88-vdW": [1.4, 3.4, 4.8], "RPBE": [3.4, 5.1, 6.3], "range": [2.9, 2.4, 2.1], "range_without_RPBE": [0.9, 0.7, 0.6]}}}, "in_rev-vdW-DF2": {"apart": {"MoOBr2*": "Mo to 3 Mo and 3 Si; Br to 2 Mo (×2); O to 1 Si", "MoOBr*": "Mo to 3 Mo and 3 Si; Br to 2 Mo; O to 2 Mo", "Br*": "Br to 2 Mo"}, "along_the_path": {"before": {"eV_against_the_top_on_the_structures_mesh": -0.85, "parting_Mo1–Br2_Å": 2.91, "bonded": "Mo to 3 Mo and 3 Si; Br to 2 Mo; O to 2 Mo"}, "top": {"eV_against_the_top_on_the_structures_mesh": 0.0, "parting_Mo1–Br2_Å": 3.58, "bonded": "Mo to 3 Mo and 3 Si; Br to 1 Mo and 1 Si; O to 2 Mo"}, "after": {"eV_against_the_top_on_the_structures_mesh": -0.19, "parting_Mo1–Br2_Å": 5.05, "bonded": "Mo to 3 Mo and 3 Si; Br to 1 Si; O to 2 Mo"}}, "at_the_top": {"bonds_to_the_slab_Å": {"Mo1–Si(s)": [2.44, 2.44, 2.61], "Mo1–Mo(s)": [2.84, 3.04, 3.37], "Br2–Si(s)": [2.54], "Br2–Mo(s)": [2.83], "O4–Mo(s)": [1.99, 2.08]}, "own_bonds_Å": {"Mo1–Br3": 2.43, "Mo1–O4": 2.06}, "bader_charge_e": -1.17, "bader_charges_e": {"Mo1": 0.78, "Br2": -0.47, "Br3": -0.44, "O4": -1.04}, "work_function_eV": {"clean": 4.92, "with_it": 5.29}, "d_band_centre_of_the_bonded_atoms_when_clean_eV": -0.34, "largest_move_of_a_slab_atom_Å": 0.36, "wavenumbers_cm-1": "21i 22 43 62 99 126 131 184 254 285 428 484", "structure_Å": "Mo1 0.00 0.00 0.83; Br2 -3.37 -0.87 1.68; Br3 -0.06 0.30 3.24; O4 0.26 -2.00 0.44; Mo(s) 0.47 0.92 -2.03; Si(s) -1.42 -0.62 -1.05; Mo(s) -2.06 1.93 -1.01; Mo(s) 1.61 -1.53 -0.95; Si(s) 2.12 0.94 0.08; Si(s) 0.27 2.48 0.06; Mo(s) -3.96 -0.12 -0.98; Si(s) -4.40 -2.51 0.03; Mo(s) -0.29 -3.50 -0.91"}}, "run_times": ["a search for a fragment's poses with the learned potential PET-MAD (58 atoms): 267 s on 16 vCPUs (Intel Xeon).", "a search for a step's saddles with the learned potential PET-MAD (58 atoms): 1,165 s on 16 vCPUs (Intel Xeon).", "rev-vdW-DF2 search for a saddle and its ends in our DFT code, with the learned potential PET-MAD choosing the steps, 2 runs (58 atoms): 584 to 854 s each on 16 vCPUs (AMD EPYC).", "rev-vdW-DF2 relaxation of a slab in our DFT code (54 atoms): 20 s on 16 vCPUs (AMD EPYC).", "rev-vdW-DF2 single point on a slab in our DFT code, with a search for lower electronic states, 3 runs (54 to 58 atoms): 14 to 130 s each on 16 vCPUs (AMD EPYC, Intel Xeon).", "r²SCAN+rVV10 single point on a slab in our DFT code, with a search for lower electronic states, 2 runs (54 to 58 atoms): 105 to 109 s each on 16 vCPUs (AMD EPYC, Intel Xeon).", "optB88-vdW single point on a slab in our DFT code, with a search for lower electronic states, 2 runs (54 to 58 atoms): 19 to 61 s each on 16 vCPUs (AMD EPYC, Intel Xeon).", "RPBE single point on a slab in our DFT code, with a search for lower electronic states, 2 runs (54 to 58 atoms): 16 to 69 s each on 16 vCPUs (AMD EPYC, Intel Xeon).", "searches for saddles and their ends with a learned potential, and not DFT (58 atoms): 22 s on one shared H100.", "rev-vdW-DF2 force constants of an adsorbate by finite differences in our DFT code (58 atoms): 375 s on 16 vCPUs (Intel Xeon)."]}